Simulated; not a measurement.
{"formula": "Mg3HgSe4", "space_group": "P-43m", "property": "point defect", "of": {"defect": "Se on Hg's site"}, "method": {"name": "HSE06 supercell at one k-point, with the atoms held where r²SCAN+rVV10 left them after a search in PBEsol, and corrected for its size", "program": "VASP 6.6.1, with our DFT code for the band gap and the permittivities, and pydefect 0.10.1 for the correction"}, "notes": ["Charges from +4 to −2 were calculated, in a supercell of 48 atoms whose images lie 10.4 Å apart. There, at one mean-value k-point, away from Γ, VASP relaxed 26 defect structures with PBEsol, and then, with r²SCAN+rVV10, the best at each charge that the defect held. A relaxation stops, often at its first step in the second functional, once it is predicted to gain under 4 meV more in the first or 8 meV in the second, and that gain is counted. One that runs out of steps may have up to 50 meV left. The size correction (after Kumagai and Oba) uses a static permittivity of 9.2.", "Only the nearest neighbours are listed, so longer bonds may be left out.", "The remaining notes are on the crystal's structure and ground state.", "The gap in r²SCAN+rVV10 is typically 20 to 30% too narrow, by our tests.", "With spin–orbit coupling a gap in r²SCAN+rVV10 is usually too narrow, so it needn't be nearer the real one than the gap without."], "caution": "Some of these results are doubtful; see the notes after them.", "structure": {"cell": {"a": 5.979}, "sites": [["Mg", "3c", 0, 0.5, 0.5], ["Hg", "1a", 0, 0, 0], ["Se", "4e", 0.2575, 0.2575, 0.2575]], "relaxed_in": "r²SCAN+rVV10", "starting_structure": "a calculated one, made by putting other elements into a structure from the Materials Project or the Crystallography Open Database and relaxing it with the learned potential PET-OMat"}, "values": {"host_band_gap_eV": 2.33, "stable_charges": [2, 1, 0, -2], "further_charges_may_be_stable": true, "transition_levels": [{"charges": "+2/+1", "above_valence_band_eV": 0.45, "below_conduction_band_eV": 1.88}, {"charges": "+1/0", "above_valence_band_eV": 0.75, "below_conduction_band_eV": 1.58}, {"charges": "0/-2", "above_valence_band_eV": 2.08, "below_conduction_band_eV": 0.25}]}, "ground_state": {"method": "r²SCAN+rVV10", "program": "our DFT code", "energy_above_hull_meV_per_atom": 31, "magnetic_order": "none"}, "notes_on_the_results": {"notes": ["VASP then ran HSE06 on five of the defect's structures and on the perfect cell, with the atoms held. Those are the states that were stable in r²SCAN or might become so, and the hybrid hasn't tested any other charge. The valence-band top is the perfect cell's highest level, moved by r²SCAN's step from its k-point to the true top, and the gap of 2.3 eV is HSE06's by our DFT code. These values leave out spin–orbit coupling, which narrows the ground state's gap by 0.12 eV.", "As the Fermi level rises through the gap, the defect's charge goes from +2 to +1, then 0, then −2. (+2/+1) lies 0.45 eV above the valence-band top and 1.88 eV below the conduction-band bottom. (+1/0) lies 0.75 eV above the valence-band top and 1.58 eV below the conduction-band bottom. (0/−2) lies 2.08 eV above the valence-band top and 0.25 eV below the conduction-band bottom. It takes more than one electron at once, but there the charge −1 lies 0.05 eV higher, so near that a negative U isn't shown.", "Counting from the valence-band top, the study from r²SCAN+rVV10's energies, in the same gap, has (+2/+1) at 0.44 eV; (+1/0) at 0.80 eV; (0/−2) at 2.03 eV.", "At a charge of +2, it has 4 Se at 2.57 to 2.62 Å, where Hg had 4 Se at 2.67 Å. At a charge of +1, with one unpaired electron and 85% of the atoms' spin on two Se, it has 4 Se at 2.58 to 3.08 Å, where Hg had 4 Se at 2.67 Å, and lies 0.5 Å off the site. At a charge of 0, it has 3 Se at 2.60 Å, where Hg had 4 Se at 2.67 Å (of which 1 Se is now 3.47 Å away), and lies 0.9 Å off the site. At a charge of −2, it has 2 Se at 2.49 to 2.90 Å and 2 Mg at 2.66 Å, where Hg had 4 Se at 2.67 Å (of which 2 Se are now 3.73 Å away), and lies 1.7 Å off the site, and one Se atom has moved 1.0 Å away from the defect's site.", "That near the conduction-band bottom, and at so high a charge, (0/−2) may not lie in the gap at all, given the error of the correction for the cell's size.", "Another form of this crystal is 1 meV per atom lower, so this one may be unstable to a distortion that this supercell can't hold."], "on_the_method": {"known_error": "This sort of defect wasn't checked systematically, but donors' levels deeper than 0.1 eV were 0.3 eV from measured ones on average, and anion vacancies' 0.5 eV."}}, "run_times": {"this_property": ["Our DFT code, r²SCAN single point, 2 runs (8 atoms): 7 s (54 k-points) and 8 s (256 k-points) on 4 vCPUs.", "Our DFT code, r²SCAN single point with band energies, 2 runs (8 atoms, 54 k-points): 6 s (bands at 2 k-points) and 9 s (bands at 19 k-points) on 4 vCPUs.", "Our DFT code, HSE06 single point (8 atoms, 54 k-points): 16 s on 16 vCPUs (AMD EPYC).", "Our DFT code, r²SCAN single point with band energies (8 atoms, 5×5×5 k-mesh, bands at 4 k-points): 8 s on 4 vCPUs (Intel Xeon 6975P-C).", "Our DFT code, r²SCAN DFPT Γ-point phonons, permittivity and Born charges with their ground state (8 atoms, 5×5×5 k-mesh, further k-points of its own for the field's response): 93 s on 4 vCPUs (Intel Xeon 6975P-C).", "pydefect, finite-size charge corrections, 29 runs: 2 to 3 s each on 4 vCPUs (AMD EPYC), summing to 81 s.", "Its runs, timed or not, include those on the perfect crystal, and the semilocal search for the defect's structures."]}}